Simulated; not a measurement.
{"formula": "KNa2O(OH)", "space_group": "I4mm", "property": "point defect", "of": {"defect": "Cl on O's site", "site": ["O", "2a", 0, 0, 0.364]}, "method": {"name": "r²SCAN supercell at one k-point, searched from several starting structures in PBEsol, relaxed in VASP, given its energies by single points in our DFT code, corrected for its size, and set against HSE06's band edges", "program": "VASP 6.6.1 for the supercells' structures, with our DFT code for their energies, our DFT code for the band edges and the permittivity, and pydefect 0.10.1 for the correction", "known_error": "Twenty donors' levels were 0.15 eV from measured ones on average, but the seven deeper than 0.1 eV were 0.4 off and the worst 1.4; formation energies were 0.5 eV off for Schottky and Frenkel pairs, nearly all in halides, and a like calculation of neutral oxygen vacancies was 0.8 eV off. All those tests but the oxygen vacancies' had VASP's energies for the supercells, and not our DFT code's. The cells weren't relaxed again in our DFT code, which would usually change the energies only slightly."}, "notes": ["Charges from +1 to −1 were calculated, in a supercell of 54 atoms whose images lie 9.8 Å apart. There, at one mean-value k-point, away from Γ, VASP relaxed eleven defect structures with PBEsol, and then, with r²SCAN, the best at each charge that the defect held. A relaxation stops, often at its first step in the second functional, once it is predicted to gain under 4 meV more in the first or 8 meV in the second, and that gain is counted. One that runs out of steps may have up to 50 meV left. The size correction (after Kumagai and Oba) uses a static permittivity of 8.2 to 14.2 by axis. Of two sites it is on the one that is lowest at a charge of +1, by 0.10 eV in PBEsol. Its other charges were started only there, and on another site its levels may differ.", "The remaining notes are on the crystal's structure and ground state.", "The gap in r²SCAN is typically 20 to 30% too narrow, by our tests."], "caution": "Some of these results are doubtful; see the notes after them.", "values": {"host_band_gap_eV": 3.84, "stable_charges": [1, 0], "transition_levels": [{"charges": "+1/0", "above_valence_band_eV": 3.8, "below_conduction_band_eV": 0.04, "kind": "shallow donor"}], "formation_energy_with_fermi_level_at_valence_band_top_eV": {"+1": -1.38, "0": 2.43, "-1": 6.34}, "formation_energy_with_fermi_level_in_mid_gap_eV": 0.55, "growth_for_these_energies": {"favours_the_defect": "most", "chemical_potentials_from_elements_at_0_K_eV": {"Cl": -4.01, "O": -3.15}, "in_equilibrium_with": ["the phases into which the crystal would decompose, in its place", "H₂ gas at 1000 K and 1 bar", "solid KOH from the Materials Project", "solid KCl from the Materials Project"]}}, "structure": {"cell": {"a": 3.901, "c": 10.448}, "sites": [["K", "2a", 0, 0, 0], ["Na", "4b", 0, 0.5, 0.2416], ["O", "2a", 0, 0, 0.364], ["O", "2a", 0, 0, 0.6302], ["H", "2a", 0, 0, 0.4601]], "relaxed_in": "r²SCAN", "starting_structure": "a calculated one, made by putting other elements into a structure from the Materials Project or the Crystallography Open Database and relaxing it with the learned potential PET-OMat"}, "ground_state": {"method": "r²SCAN", "program": "our DFT code", "energy_above_hull_meV_per_atom": 41, "magnetic_order": "none"}, "notes_on_the_results": {"notes": ["Aligned by the mean electrostatic potential, HSE06's valence-band top lies 0.73 eV below r²SCAN's, and its conduction-band bottom 0.13 eV above r²SCAN's, whose gap is 2.98 eV with the supercell's settings. Unless it is said below, a deep level stays put while those edges move, so its depth changes by that edge's shift.", "The formation energies and levels are from single points in our DFT code with r²SCAN, at the same k-point, on the structures that VASP relaxed: the perfect cell's and the defect's at charges of +1, 0 and −1. The elements' energies are our DFT code's too, as the chemical potentials are. The structures, the spins, the orbitals that decide which states count and the band masses are VASP's. So are r²SCAN's own gap and band edges above.", "The level (+1/0) is shallow: no deeper state of its electron was found by a search that began in PBEsol, and a hydrogen-like model with a calculated band mass of 0.41 free-electron masses binds it by roughly 0.04 eV. No negative state was found to be stable in the gap (though the crossing (+1/−1) lies only 0.01 eV inside the conduction band).", "At a charge of +1, it has 1 H at 2.09 Å and 4 Na at 2.64 Å, where O had 1 H at 1.00 Å and 4 Na at 2.33 Å, and one H atom has moved 1.3 Å away from the defect's site.", "At a charge of −1 it or the atoms near it can rearrange, but the best such structure that was found misses being stable by 0.07 eV where it comes nearest: it has 4 Na at 2.52 to 2.61 Å, 1 H at 2.78 Å and 4 K at 2.99 to 3.40 Å, where O had 1 H at 1.00 Å, 4 Na at 2.33 Å and 4 K at 3.10 Å, and one H atom has moved 2.4 Å away from the defect's site.", "These energies put the crystal 41 meV per atom above its competing phases of other formulas, so it is taken as level with them, which narrows the chemical potentials' range or fixes them.", "At a charge of −1 the extra electrons spread widely from each of the search's usual starting structures that settled in PBEsol, whose conduction band lies too low. So three distorted starting structures were relaxed again at a k-point where that band lies 0.88 eV higher. The lowest structure that kept those electrons localised was relaxed in r²SCAN at the usual k-point, and kept them there too.", "Cl₂, H₂ and O₂ are taken as no richer than at 1000 K and 1 bar, and all else is at 0 K. With the Fermi level less than 1.38 eV above the valence-band top its energy is below zero, so it would form until it had pushed the Fermi level back. The supercell's shape and volume were held, and the strain around this Cl reaches its images, so the formation energies may be too high or too low.", "Only the nearest neighbours are listed, so longer bonds may be left out. HSE06 often makes so wide a gap too narrow, by a few tenths of an eV or, in the widest, by over 2 eV, so levels may lie further from one edge or both than is given, and one just inside the true gap may be missed. The edges' error also passes into the formation energies of charged states, and of those with a shallow or localised carrier."]}, "run_times": {"this_property": ["Our DFT code, r²SCAN single point (6 atoms, 128 k-points): 5 s on 4 vCPUs (Intel Xeon).", "Our DFT code, HSE06 single point with band energies, 2 runs (6 atoms, 147 k-points): 2.6 min (bands at 2 k-points) and 2.7 min (bands at 1 k-point) on 16 vCPUs (Intel Xeon).", "Our DFT code, r²SCAN single point with band energies (6 atoms, 243 k-points, bands at 4 k-points): 5 s on 4 vCPUs (Intel Xeon).", "Our DFT code, r²SCAN DFPT Γ-point phonons, permittivity and Born charges with their ground state (6 atoms, 128 k-points, further k-points of its own for the field's response): 17 s on 4 vCPUs (Intel Xeon).", "pydefect, finite-size charge corrections, 11 runs: 2 to 3 s each on 4 vCPUs (AMD EPYC), summing to 29 s.", "Our DFT code, r²SCAN single point, 4 runs (54 atoms, 1 k-point): from 9 s (charged cell) to 47 s (spin-polarised) on 4 vCPUs (Intel Xeon), summing to 74 s.", "Its runs, timed or not, include those on the perfect crystal, and any on an element, but not those behind its hull of competing phases."]}}